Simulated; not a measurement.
{"formula": "AgOsCl5", "space_group": "C2/c", "property": "effective masses", "method": {"name": "r²SCAN+rVV10 without spin–orbit coupling or phonons, as the bare bands' conductivity masses, averaged over each edge's carriers at 300 K", "program": "The DFT code and BoltzTraP2 26.3.1"}, "notes": ["The layers lie in the bc plane.", "A carrier's mass is the harmonic mean over directions.", "The distance to the next band is the least at one k-point, among the states within 0.1 eV of the edge.", "Spin–orbit coupling on its heavy atoms can change the masses markedly.", "The moments are held in their order, which a real crystal may have lost at 300 K. Another order, even of nearly the same energy, can halve or double a heavy mass.", "The remaining notes are on the crystal's structure and ground state.", "Without a U, the gap in r²SCAN+rVV10 of a compound with moments on an open d shell can be several times too narrow.", "The magnetic orders were compared without spin–orbit coupling, which is strong on Os, and can change which is lowest.", "r²SCAN+rVV10 can choose the wrong magnetic order, or give one to a crystal that really has none."], "caution": "Some of these results are doubtful; see the notes after them.", "structure": {"cell": {"a": 11.695, "b": 6.713, "c": 8.843, "beta": 109.71}, "sites": [["Ag", "4e", 0, 0.4897, 0.25], ["Os", "4a", 0, 0, 0], ["Cl", "4e", 0, 0.873, 0.25], ["Cl", "8f", 0.1065, 0.2988, 0.4985], ["Cl", "8f", 0.1795, 0.1572, 0.1243]], "relaxed_in": "r²SCAN+rVV10", "starting_structure": "a calculated one from the Alexandria database"}, "values": {"electron_mass_mₑ": 13, "electron_masses_by_direction_mₑ": {"at 5° from the normal to the ab plane": 8.3, "along b": 16, "at 5° from a": 19}, "electron_mass_within_layers_mₑ": 11, "electron_density_of_states_mass_mₑ": 15, "effective_density_of_conduction_states_at_300_K_per_cm3": 1.4e+21, "distance_to_the_next_conduction_band_of_its_spin_eV": 0.0, "hole_mass_mₑ": 6.5, "hole_masses_by_direction_mₑ": {"at 5° from c": 3.6, "along b": 9.0, "at 5° from the normal to the bc plane": 14}, "hole_mass_within_layers_mₑ": 5.2, "hole_density_of_states_mass_mₑ": 9.1, "effective_density_of_valence_states_at_300_K_per_cm3": 6.9e+20, "distance_to_the_next_valence_band_of_its_spin_eV": 0.0}, "ground_state": {"method": "r²SCAN+rVV10", "program": "dft", "energy_above_hull_meV_per_atom": 68, "magnetic_order": "antiferromagnetic"}, "notes_on_the_results": {"notes": ["The gap of these bands, 0.76 eV, is well under HSE06's, 1.80, so their edges may be other states than the real ones, or have other shapes.", "The magnetic cell is twice as large as the crystal's primitive cell. That folds the bands, so the next band can be the same one, brought from another wavevector."], "on_the_method": {"known_error": "We have no test on magnets or on bands as narrow as its electrons' and holes', whose masses depend strongly on the functional, and whose real carriers often hop as small polarons."}}, "run_times": {"this_property": ["r²SCAN+rVV10 single point with band energies, 8 runs (28 atoms, 72 k-points, spin-polarised): from 36 s (bands at 26 k-points) to 3.4 min (bands at 160 k-points) on 16 vCPUs, summing to 17 min.", "BoltzTraP2, band interpolation and Boltzmann transport (28 atoms, 20 bands, 367 irreducible k-points): 7 s on 4 vCPUs (AMD EPYC).", "Together these used 4.5 vCPU-hours."]}}